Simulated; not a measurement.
{"formula": "Mg2Pt2Zn", "space_group": "Immm", "property": "Bader charges", "method": {"name": "r²SCAN, with Bader's analysis of the density", "program": "our DFT code", "known_error": "In our tests on over 100 crystals, our DFT code's and VASP's mean charges of an element differed by 0.01 e in the median, and by about 0.3 e at most, in perchlorates, where our DFT code's match a calculation with all the electrons."}, "notes": ["A Bader charge is not an oxidation state: in a salt it's usually smaller, and in an alloy it also counts how the atoms share the space.", "Our own script averages the atoms' charges, and gives any maximum of the density on a bond between two like atoms of a non-metal or metalloid to those atoms.", "Electrons between the atoms, as in an electride, count as an atom's unless the density has a maximum there.", "The values leave out spin–orbit coupling."], "structure": {"cell": {"a": 4.037, "b": 5.607, "c": 7.518}, "sites": [["Mg", "4i", 0, 0, 0.3036], ["Pt", "4g", 0, 0.2652, 0], ["Zn", "2b", 0, 0.5, 0.5]], "relaxed_in": "r²SCAN", "starting_structure": "a calculated one from the Alexandria database"}, "values": {"mean_charges_e": {"Mg": 1.61, "Pt": -1.76, "Zn": 0.31}, "mean_basin_volumes_Å3": {"Mg": 6.0, "Pt": 29.2, "Zn": 14.7}}, "ground_state": {"method": "r²SCAN", "program": "our DFT code", "energy_above_hull_meV_per_atom": 0, "magnetic_order": "none"}, "run_times": {"this_property": ["Our DFT code, r²SCAN single point with Bader charges (5 atoms, 1,152 k-points): 17 s on 4 vCPUs (AMD EPYC)."]}}